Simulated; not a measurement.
{"formula": "Fe2Co5", "space_group": "P-1", "property": "magnetic ground state among collinear orders", "method": {"name": "r²SCAN", "program": "dft", "known_error": "On metals of V to Ni other than oxides and halides in our tests, it told rightly whether a magnet has a net moment or is an antiferromagnet in 82 of 96, made strong magnets' net moments 14% too large on average, and gave moments to 13 of 22 that have no magnetic order. Its competing phases and elements may have used any of our builds. Put on one zero, their energies agreed within 0.13 meV per atom in nine of ten, but about one magnetic run in fifty ended in another state."}, "notes": ["The moments are spins alone, and a site's is that within a sphere whose radius is about 0.4 of its atom's shortest bond.", "A label such as Co1 counts that element's sites, in the structure's order.", "Moments that are too large can reverse the polarisation's sign, as they do in iron.", "r²SCAN puts the magnetic metals Cr, Fe and Co too low in energy beside many of their compounds, so one that has been made can seem unstable, most of all where that element is among its competing phases.", "In our tests r²SCAN made most magnetic metals' net moments too large, a few by over half. A weak moment can be several times too large, and even a large one may not be real."], "caution": "Some of these results are doubtful; see the notes after them.", "values": {"magnetic_order": "ferromagnetic", "kind_of_order_is_decided_in_this_method": true, "net_moment_μB_per_formula_unit": 15.2, "magnetisation_T": 2.26, "site_moments_μB": {"Fe": 2.9, "Co1": 2.05, "Co2": 2.04, "Co3": 2.04}, "spin_polarisation_at_fermi_level_percent": -65, "list_of_orders": [{"order": "parallel spins", "energy_meV_per_magnetic_atom": 0}, {"order": "spins opposed in half of the Co3–Fe pairs at 2.43 Å, none of the Co2–Co3 pairs at 2.43 Å and none of the Co2–Fe pairs at 2.44 Å", "energy_meV_per_magnetic_atom": 166}, {"order": "spins opposed in none of the Co3–Fe pairs at 2.43 Å, none of the Co2–Co3 pairs at 2.43 Å and half of the Co2–Fe pairs at 2.44 Å", "energy_meV_per_magnetic_atom": 172}, {"order": "spins opposed in all of the Co3–Fe pairs at 2.43 Å, all of the Co2–Co3 pairs at 2.43 Å and none of the Co2–Fe pairs at 2.44 Å", "energy_meV_per_magnetic_atom": 256}, {"order": "Co opposed to Fe (spins opposed in all of the Co3–Fe pairs at 2.43 Å, none of the Co2–Co3 pairs at 2.43 Å and all of the Co2–Fe pairs at 2.44 Å)", "energy_meV_per_magnetic_atom": 349}]}, "structure": {"cell": {"a": 2.444, "b": 6.14, "c": 6.139, "alpha": 118.18, "beta": 97.56, "gamma": 97.8}, "sites": [["Fe", "2i", 0.4226, 0.7171, 0.5715], ["Co", "1a", 0, 0, 0], ["Co", "2i", 0.1415, 0.573, 0.8568], ["Co", "2i", 0.291, 0.1447, 0.7157]], "relaxed_in": "r²SCAN", "starting_structure": "a calculated one from the Alexandria database"}, "ground_state": {"method": "r²SCAN", "program": "dft", "energy_above_hull_meV_per_atom": 48}, "notes_on_the_results": {"notes": ["By their coarse meshes of k-points, the list's energies can be several meV off.", "The polarisation is averaged over about 0.1 eV, and is negative since it favours the minority spin.", "Another structure of this formula, one from Alexandria in space group C2/m, lies 37 meV per atom below the crystal.", "This is the lowest state found from 38 collinear starts. The list's distances and energies, per Fe or Co atom, are from rougher runs with fewer k-points, on the structure relaxed from parallel spins. With the two compared states relaxed and with the full k-points, the best other state lies 154 meV per Fe or Co atom higher. The list leaves out further states, from +198 up."]}}